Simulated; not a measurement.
{"formula": "WTe2", "space_group": "C2/m", "property": "plasma frequency and Fermi velocity", "method": {"name": "r²SCAN+rVV10", "program": "The DFT code and BoltzTraP2 26.3.1", "known_error": "In our tests on 28 metals, its plasma frequencies missed the measured ones by 13% in the median and were mostly too high, most of all in the magnets Fe and FeSn, at 1.7 and 2.6 times the measured."}, "notes": ["BoltzTraP2 interpolated the bands from 8294 irreducible k-points. The sums over the Fermi surface are at 300 K, without spin–orbit coupling. The plasma frequency is Drude's, unscreened. All electrons are taken to have one mean free path λ, which isn't calculated. Correlations that make electrons heavier are left out."], "caution": "Some of these results are doubtful; see the notes after them.", "values": {"plasma_frequency_eV": 0.79, "rms_fermi_velocity_1e5_m_per_s": 2.11, "resistivity_times_mean_free_path_1e-16_ohm_m2": 195, "lowest_plasma_frequency_eV": 0.32, "highest_plasma_frequency_eV": 0.95, "resistivity_times_mean_free_path_along_best_axis_1e-16_ohm_m2": 126, "resistivity_times_mean_free_path_along_worst_axis_1e-16_ohm_m2": 776}, "structure": {"cell": {"a": 14.797, "b": 3.494, "c": 6.281, "beta": 102.77}, "sites": [["W", "4i", 0.243, 0, 0.3185], ["Te", "4i", 0.1488, 0, 0.8745], ["Te", "4i", 0.3938, 0, 0.6567]], "relaxed_in": "r²SCAN+rVV10", "starting_structure": "a calculated one from the Alexandria database"}, "ground_state": {"method": "r²SCAN+rVV10", "program": "dft", "energy_above_hull_meV_per_atom": 0, "magnetic_order": "none"}, "notes_on_the_results": {"notes": ["The plasma frequency is 0.95 eV along b, 0.94 along c and 0.32 normal to the bc plane, with a root mean square of 0.79. On their own k-mesh, these sums have 0.14 states per eV and atom at the Fermi level.", "The resistivity times λ is 126 × 10⁻¹⁶ Ω m² along c, 162 along b and 776 normal to the bc plane, with a harmonic mean of 195.", "These figures aren't quite converged: between the two densest k-meshes that were used, the lowest, the middle and the highest plasma frequency differ by 0.01, 0.03 and 0.03 eV, and their root mean square by 3%.", "In this method it has few carriers, whose number rests on a slight overlap of the bands, so these figures are only rough.", "The remaining notes are on the crystal's structure and ground state.", "The ground state's bands, in r²SCAN+rVV10, touch or overlap only slightly, and that functional can close a real gap."]}, "run_times": {"this_property": ["r²SCAN+rVV10 single point with band energies, 13 runs (6 atoms, 336 k-points): from 9 s (bands at 128 k-points) to 44 s (bands at 2,074 k-points) on 16 vCPUs (AMD EPYC), summing to 4.4 min.", "BoltzTraP2, band interpolation and Boltzmann transport, 4 runs (6 atoms, 3 bands): from 3 s (128 irreducible k-points) to 30 s (2,740 irreducible k-points) on 4 vCPUs (AMD EPYC), summing to 41 s.", "BoltzTraP2, band interpolation and Boltzmann transport (6 atoms, 3 bands, 8,294 irreducible k-points): 3.4 min on 32 vCPUs (AMD EPYC).", "Together these used 3.0 vCPU-hours."]}}